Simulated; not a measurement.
{"formula": "Sr2CuO2(CO3)", "space_group": "I-42m", "property": "magnetic ground state among collinear orders", "method": {"name": "r²SCAN", "program": "dft", "known_error": "On insulators without a U in our tests, it told rightly whether a magnet has a net moment or is an antiferromagnet in 124 of 135, missed measured ordered moments by 0.4 μB on average, and gave an order to 9 of 22 that really have none. Its competing phases and elements may have used any of our builds. Put on one zero, their energies agreed within 0.13 meV per atom in nine of ten, but about one magnetic run in fifty ended in another state."}, "notes": ["The moments are spins alone, and a site's is that within a sphere whose radius is about 0.4 of its atom's shortest bond.", "A label such as Cu1 counts that element's sites, in the structure's order."], "caution": "Some of these results are doubtful; see the notes after them.", "values": {"magnetic_order": "ferrimagnetic", "kind_of_order_is_decided_in_this_method": true, "net_moment_μB_per_formula_unit": 0.0, "site_moments_μB": {"Cu1": 0.5, "Cu2": -0.48}, "list_of_orders": [{"order": "the ground state's order (spins opposed in all of the Cu1–Cu2 pairs at 3.89 Å and all at 7.59 Å)", "energy_meV_per_magnetic_atom": 0}, {"order": "spins opposed in all of the Cu1–Cu2 pairs at 3.89 Å and none at 7.59 Å", "energy_meV_per_magnetic_atom": 0.0}, {"order": "spins opposed in half of the Cu1–Cu2 pairs at 3.89 Å and half at 7.59 Å (0.4 μB on Cu)", "energy_meV_per_magnetic_atom": 55}, {"order": "no moments", "energy_meV_per_magnetic_atom": 71}]}, "structure": {"cell": {"a": 5.498, "c": 15.173}, "sites": [["Sr", "8h", 0, 0.5, 0.1126], ["Cu", "2a", 0, 0, 0], ["Cu", "2b", 0, 0, 0.5], ["C", "4e", 0, 0, 0.246], ["O", "4e", 0, 0, 0.161], ["O", "8i", 0.1439, 0.1439, 0.2877], ["O", "8i", 0.2478, 0.2478, 0.5039]], "relaxed_in": "r²SCAN", "starting_structure": "a calculated one from the Alexandria database"}, "ground_state": {"method": "r²SCAN", "program": "dft", "energy_above_hull_meV_per_atom": 31}, "notes_on_the_results": {"notes": ["By their coarse meshes of k-points, the list's energies can be several meV off.", "Another structure of this formula, one from the Materials Project in space group I-4, lies 8 meV per atom below the crystal.", "Its opposed Cu moments are equal, as in an antiferromagnet, and it counts as ferrimagnetic only because no symmetry relates their sites. Spins are opposed in all of the Cu1–Cu2 pairs at 3.89 Å and in none of the Cu1–Cu1 pairs at 5.50 Å. The pairs that O bridges at over 140° are Cu–O–Cu at 3.89 Å (177°), all opposed.", "This is the lowest state found from nine collinear starts. The list's distances and energies, per Cu, are from rougher runs with fewer k-points, on the structure relaxed from parallel spins. Some spins of a parallel start turned over by themselves, so there is no relaxed parallel state to compare with. The list leaves out further states, from +85 up. In the list, the states at +55 and +71 are metals.", "Without a U, the gap in r²SCAN of a compound with moments on an open d shell can be several times too narrow."]}}